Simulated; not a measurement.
{"formula": "BaLaAlO4", "space_group": "P2_12_12_1", "property": "band gap", "method": {"name": "HSE06, without phonons or spin–orbit coupling, but for the values that name the coupling", "program": "dft"}, "notes": ["HSE06's band edges were sought on its k-mesh, at points where the ground state's bands lie at or near their edges, and where its own levels pointed to a narrower gap. So a place that symmetry doesn't fix is usually taken from those bands, and is only rough.", "Coordinates of k are in the reciprocal axes of the conventional cell."], "values": {"band_gap_eV": 6.07, "gap_type": "direct", "valence_top_at": "near k = (0.13, 0, 0)", "conduction_bottom_at": "near k = (0.13, 0, 0)", "least_direct_gap_eV": 6.07, "band_gap_with_spin_orbit_eV": 6.06}, "structure": {"cell": {"a": 5.831, "b": 7.279, "c": 9.86}, "sites": [["Ba", "4a", 0.0126, 0.0859, 0.419], ["La", "4a", 0.0157, 0.2472, 0.8028], ["Al", "4a", 0.0174, 0.5271, 0.4161], ["O", "4a", 0.0053, 0.4154, 0.5753], ["O", "4a", 0.1177, 0.7496, 0.4492], ["O", "4a", 0.2414, 0.4359, 0.3159], ["O", "4a", 0.2409, 0.9874, 0.1726]], "relaxed_in": "r²SCAN", "starting_structure": "a calculated one from the Materials Project"}, "ground_state": {"method": "r²SCAN", "program": "dft", "energy_above_hull_meV_per_atom": 0, "band_gap_eV": 5.04, "magnetic_order": "none"}, "notes_on_the_results": {"notes": ["The valence bands are as high at a point near k = (0.27, 0, 0.33), to within 0.01 eV.", "The conduction bands are as low at Γ, to within 0.01 eV.", "The gap with spin–orbit coupling is HSE06's, less the 0.01 eV that the coupling takes from the gap in r²SCAN on this structure."], "on_the_method": {"known_error": "In our tests on 19 crystals other than halides to which it gave over 6 eV, HSE06 missed the measured gap, mostly an edge of absorption, by 0.65 eV on average, and was usually too narrow."}}, "run_times": {"this_property": ["HSE06 single point with band energies (28 atoms, 18 k-points, bands at 2 k-points): 38 s on 16 vCPUs (AMD EPYC).", "r²SCAN+SOC single point with band energies (28 atoms, 24 k-points, with a search for the band edges over many further k-points): 2.6 min on 16 vCPUs (AMD EPYC).", "Together these used 52 vCPU-minutes.", "Of these, the runs added for a study of the band edges with spin–orbit coupling (methods run: r²SCAN+SOC) used 42 vCPU-minutes.", "A calculation may also rest on runs that weren't added for it."]}}